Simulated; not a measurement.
{"what": "Modifying a surface, as before an etch: N replaced by 3 Br, on a rearranged form of bare β-Si₃N₄(0001)", "coverage": "2 exchanges in the cell, which is 1.3 per nm², or 2/3 for each (1×1) cell of the unreconstructed face", "series": "The coverage changes, through 1, 2, 3, 4 and 6 in the cell.", "method": "Plane-wave PAW DFT in our DFT code, with a smooth cutoff centred on 570 eV, a Γ-centred 2×2 mesh, a dipole correction, and Gaussian smearing of 0.02 eV, extrapolated to zero. Slabs and gases were relaxed in r²SCAN+rVV10. RPBE, rev-vdW-DF2 and HSE06 are single points on the r²SCAN+rVV10 structures and lattice, and of those only rev-vdW-DF2 has dispersion. The cell keeps the untreated lattice, so a modified layer can be strained. Energies have no zero-point, thermal or spin–orbit terms, and none is a barrier. Each slab's energy had a search for lower electronic states, spin-polarised ones included (a lighter one in HSE06). Each gas is the lowest of a few shapes, in each functional's own lowest spin, which needn't be the measured ground state.", "starting_surface": "H₁₈N₆₀Si₄₅, over 149.9 Å². The slab was cut from the bulk crystal, with five atomic planes. Its lowest layers are held at the bulk's places, and their cut bonds are capped with H. Its top was annealed with the learned potential PET-MAD-S 1.6, and r²SCAN+rVV10 then chose among several forms. This is the cleaved face, whose threefold Si and twofold N atoms have states in the gap. The crystal's own narrow channels run straight through the slab, to its held back. All that, and any count in its name, describes the surface as it was first made. A further search with nothing added, on learned potentials and then in DFT, found a rearranged form, which is the start here. Its energy against the first, in eV a cell, is -1.51 in r²SCAN+rVV10, -1.93 in RPBE and -1.71 in rev-vdW-DF2. Back bonds broken: 3 Si–N. New ones: 9 Si–N. Pairs of tetrahedra that share an edge, which may be unusually reactive: 9, against 0 at first. Atoms other than H, N, O, S and halogens that lie over 1.2 Å from the first places that they best match: 3 Si (up to 2.2 Å). A real surface needn't have this form.", "search": "Basin hopping with short anneals, on the learned potentials PET-MAD-XS and PET-MAD-S (1.6), which have no spin, tried 5,569 structures, with the added atoms on the surface, in its bonds and beneath it. From the lowest, 200 more were tried on another learned potential. The lowest from a search that began on the surface as it was first made was a start and a candidate too. The lowest structures with other added elements were also tried here, first on a learned potential. The structure shown was missed by this coverage's own search, and made from the lowest with another element in the added one's place. The surface's own atoms could move, but none was added or lost beyond the exchange, which fixes only the net composition. A structure didn't count if a molecule had come off, if two like added atoms had bonded, if one lay among the held atoms, or if it stood over 6 Å above the starting top. DFT calculated 19 of them and relaxed 5, with PET-MAD-S choosing the optimiser's steps. The lowest in this cell needn't be the real surface's form, nor one that it can reach.", "known_errors": "This surface's values haven't been checked against measurements. On elemental metals, r²SCAN+rVV10 overbound 14 measured adatoms by a mean 12% of their bonds (0.41 eV), and RPBE erred by 5%. Against nine measured enthalpies of reactions among main-group gases, the bare electronic energies were off by a mean 2% (0.16 eV) in r²SCAN+rVV10, 8% in RPBE, 5% in rev-vdW-DF2 and 2% in HSE06. Against four of tungsten's fluorides, which also lack spin–orbit coupling, r²SCAN+rVV10 overbound by a mean 7% (0.9 eV). Removal energies haven't been checked against measurements, and aren't etch rates. They can jump by several eV between coverages, with how well the hole heals. Of about 1,600 whose remaining atoms another calculation also reached, a fifth were over 10% lower with the rest in its lowest known form. RPBE's removal energies can be far below the others'. In one test each on Si, TiN and HfO₂, relaxing the slabs in RPBE at its own volume raised them by 1, 5 and 19% (up to 0.65 eV), which closed under a fifth of that difference. A second search, twice as hard and from another seed, ended over 0.05 eV a cell above or below the first in 3 of 78 plain overlayers, and in 33 of 76 rebuilt layers. Those 33 differed by a median 3% of the mean reaction energy (0.04 eV), and four by over 10%. On the same structures and one k-point, VASP differed from our DFT code by a mean 0.7% in both 173 reaction energies (0.01 eV) and 100 removal energies (0.03 eV). Lower structures can still have been missed. A rebuilt layer's shift of levels depends on the structure that its search ended in, which all the methods share. In 76 such layers a second search moved it by a mean 22% (0.24 eV) in r²SCAN+rVV10, and by up to 2 eV, with a change of sign. It moved 78 plain overlayers' shifts by a mean 4%, and seven of those by 0.05 to 0.5 eV.", "lowest_structure_in_r²SCAN+rVV10": "Back bonds broken in the cell, besides those of the atoms that were exchanged: 5. Added atoms that lie beneath a neighbour: 0. Atoms other than H, N, O, S and halogens that lie over 1.2 Å from the starting places that they best match: 4 Si (up to 1.7 Å). New bonds among the surface's own atoms: 5 Si–N. These changes count from the rearranged start. Of the back bonds of the surface as it was first made it breaks fewer (4), so some may only undo that rearrangement.", "reaction_energies_eV (negative is downhill)": [{"reaction": "N(surface) + 3 HBr(g) → 3 Br(surface) + NH₃(g)", "mean_from_the_starting_surface": {"r²SCAN+rVV10": -7.18, "RPBE": -5.63, "rev-vdW-DF2": -6.54, "HSE06": -6.7}, "methods_on_its_sign": "they agree", "mean_from_1_to_2_in_the_cell": {"r²SCAN+rVV10": -7.9, "RPBE": -6.21, "rev-vdW-DF2": -7.34, "HSE06": -7.39}}, {"reaction": "N(surface) + 3/2 Br₂(g) → 3 Br(surface) + 1/2 N₂(g)", "mean_from_the_starting_surface": {"r²SCAN+rVV10": -7.75, "RPBE": -6.25, "rev-vdW-DF2": -7.03, "HSE06": -7.22}, "methods_on_its_sign": "they agree"}], "taking_off_an_atom": {"about": "The energy to take one atom of the surface into the gas, alone or with ligands from within 5 Å. PET-MAD-S ranked up to 12 unlike atoms that have enough within that reach, mostly with only their own and the nearest others, and DFT relaxed what the easiest of those left behind. That had no further search, so each value is an upper bound on its reaction's energy in this cell. A lone atom was taken from a modified site. Bonds and moves are net changes, since a like atom can drop into the hole. Only these products were tried.", "from_this_surface": [{"leaves_as": "SiBr₄(g)", "its_unpaired_electrons_in_r²SCAN+rVV10": 0, "energy_eV": {"r²SCAN+rVV10": 9.87, "RPBE": 7.36, "rev-vdW-DF2": 9.17, "HSE06": 9.11}, "methods_on_the_sign": "they agree", "bonds_cut": {"Si–N": 3, "Si–Br": 3}, "its_ligands": "It had 1 of its 4 ligands, and took 3 from other atoms.", "atoms_tried": 4, "largest_move_of_the_rest_Å": 0.57}]}, "the_modified_layer": {"about": "All in r²SCAN+rVV10, as means over each group. For the surface's own atoms, two numbers are the values before and after the modification. Bonds are judged by distance. A back bond joins two of the starting surface's atoms, other than H and terminal groups, and counts as broken once it's 25% longer or another atom has gone into it. ICOHP (more negative for a stronger covalent bond, and not a bond energy) and the bond order ICOBI come from our DFT code's own, still provisional projection, and compare only between bonds of the same elements. Bader's charges are left out where their basins are in doubt. Löwdin's depend on the projection, and show only trends.", "added_atoms": [{"atoms": "6 Br, bonded to 1 Si", "height_over_those_Å": 1.91, "Bader_charge_e": -0.72, "Löwdin_charge_e": -0.16, "Br–Si": {"length_Å": 2.195, "ICOHP_eV": -7.16, "ICOBI": 0.93}}], "lowest_and_highest_added_atom_over_the_starting_top_Å": [1.28, 1.46], "mean_distance_to_the_nearest_like_added_atom_Å": {"Br": 3.75}, "the_surface's_atoms": [{"atoms": "6 Si, bonded to 1 Br of the added atoms", "rise_Å": 0.18, "Bader_charge_e": [3.09, 3.1], "change_of_Löwdin_charge_e": -0.13, "back_bonds_an_atom": {"before": 3.7, "kept": 2.7, "broken": 0.3, "lost_in_the_exchange": 0.7, "new": {"N": 0.3}}, "kept_back_bonds": {"to": "N", "length_Å": [1.771, 1.729], "ICOHP_eV": [-7.5, -7.89], "ICOBI": [0.774, 0.796]}}], "broken_back_bonds_in_the_cell": 5}, "levels_eV": {"about": "The edges are the highest filled and lowest empty levels on the mesh, from the vacuum over the top face. The whole slab's are often states of its untreated back, so the upper half's take only levels with a third or more of their weight above about the starting slab's middle, and can jump by 1 eV or more as a level crosses that share. They are a thin slab's, which may be surface states, and aren't the bulk's ionisation energy or electron affinity.", "edges": {"r²SCAN+rVV10": {"before": {"whole_slab": [-6.38, -3.11], "upper_half": [-6.38, -3.11]}, "after": {"whole_slab": [-6.74, -3.41], "upper_half": [-6.74, -3.41]}}, "HSE06": {"before": {"whole_slab": [-6.97, -2.82], "upper_half": [-6.97, -2.82]}, "after": {"whole_slab": [-7.33, -3.12], "upper_half": [-7.33, -3.12]}}}, "rise_of_the_vacuum_level_over_the_held_atoms'_potential": {"r²SCAN+rVV10": 0.23, "RPBE": 0.22, "rev-vdW-DF2": 0.16, "HSE06": 0.24}}, "other_structures": {"others_that_r²SCAN+rVV10_relaxed_to_within_0.01_to_0.2_eV_a_cell": 0, "some_with_other_sites_or_bonds (which needn't be the next lowest)": [{"r²SCAN+rVV10_energy_above_this_one_eV_a_cell": 0.43, "added_atoms": "6 Br bonded to 1 Si. Broken bonds of the surface's own: 3. New ones: 2."}]}, "structure": {"about": "Relaxed in r²SCAN+rVV10, in Cartesian Å, and without its 60 deepest atoms.", "cell": [[13.158, 0.0, 0.0], [-6.579, 11.395, 0.0], [0.0, 0.0, 27.0]], "added": ["Br 2.22 9.12 10.95", "Br 3.94 4.90 10.94", "Br 0.44 4.78 10.86", "Br 2.09 1.67 10.85", "Br 6.69 8.60 10.85", "Br -2.74 8.53 10.77"], "others": ["N 9.45 0.60 9.52", "Si 1.01 1.10 9.01", "N -0.63 1.57 8.98", "Si 0.46 5.87 8.97", "Si -1.58 8.11 8.97", "Si 4.78 4.67 8.94", "Si 1.44 8.69 8.94", "N 8.38 3.14 8.92", "Si 6.67 9.65 8.90", "Si 11.01 0.48 8.89", "Si 8.26 1.46 8.86", "N -1.18 6.48 8.83", "N -0.21 9.21 8.82", "N 6.18 5.70 8.80", "N -5.21 10.79 8.79", "N 5.02 10.25 8.75", "N 1.74 6.97 8.75", "N 5.65 3.23 8.60", "Si 7.15 4.31 8.46", "N 4.45 0.13 7.84", "N 4.36 7.60 7.75", "N -2.16 3.85 7.70", "Si 5.33 1.75 7.67", "N 7.00 1.14 7.64", "Si 5.97 7.00 7.62", "N 3.76 4.99 7.62", "N 6.86 8.53 7.60", "N 2.33 9.33 7.60", "Si 4.10 9.30 7.60", "Si -3.94 11.23 7.60", "N 1.98 1.46 7.59", "Si 2.99 6.57 7.58", "Si -1.11 10.08 7.56", "Si -1.20 2.39 7.53", "N -2.28 8.76 7.52", "Si 9.32 3.63 7.52", "Si -1.42 5.39 7.51", "N 0.26 4.97 7.50", "N 8.38 5.06 7.44", "N 10.78 1.19 7.32", "N 4.71 2.47 6.16", "N -4.40 10.37 6.13", "Si 7.75 8.91 6.13", "Si 3.85 4.02 6.13", "Si -2.67 7.83 6.12", "Si 1.50 2.20 6.11", "N -1.96 6.23 6.11", "N -0.21 2.40 6.11", "N -0.18 10.00 6.10", "Si 1.56 9.84 6.10", "N 8.77 2.77 6.08", "N 6.39 6.30 6.08", "N -4.34 7.56 6.07", "Si 7.78 1.35 6.06", "N 4.51 10.01 6.06", "Si 8.09 6.01 6.06", "Si 1.17 5.10 6.06", "N 2.19 6.51 6.05", "Si 10.44 0.22 6.01", "N 2.18 3.74 5.96", "N 8.77 0.01 5.95"]}, "run_times": ["r²SCAN+rVV10 relaxation of the starting surface in our DFT code, with other functionals' single points, 2 runs (123 atoms): 472 to 1,099 s each on 16 vCPUs (AMD EPYC, Intel Xeon).", "r²SCAN+rVV10 relaxations of a gas in our DFT code, with other functionals' single points, 5 runs (2 to 5 atoms): 56 to 321 s each on 8 vCPUs (AMD EPYC, Intel Xeon).", "relaxations with the treatment undone, on the learned potential PET-MAD-S (1.6): 154 s on 16 vCPUs (AMD EPYC).", "HSE06 single points in our DFT code, from r²SCAN+rVV10's states, 2 runs (123 to 127 atoms): 32 to 57 s each on one H100.", "basin hopping on the learned potentials PET-MAD-XS and PET-MAD-S (1.6), 3 runs (127 atoms): 1,052 to 1,496 s each on 16 vCPUs (AMD EPYC, Intel Xeon).", "random changes to structures, with no calculation: 12 s on 4 vCPUs (Intel Xeon).", "relaxations with a learned potential, and not DFT, 3 runs (127 atoms): 1 to 28 s each on one shared H100.", "r²SCAN+rVV10 relaxations of a coverage's candidates in our DFT code, with other functionals' single points, 2 runs (127 atoms): 902 to 1,090 s each on 16 vCPUs (AMD EPYC, Intel Xeon).", "r²SCAN+rVV10 relaxations of the surfaces that products leave behind, in our DFT code, with other functionals' single points (122 atoms): 471 s on 16 vCPUs (AMD EPYC)."]}